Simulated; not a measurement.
{"formula": "La2AuSb4", "space_group": "P-4m2", "property": "Mössbauer parameters", "of": {"nucleus": "197Au"}, "method": {"name": "r²SCAN+rVV10", "program": "dft", "known_error": "Those of linear gold(I) were 11 to 38% too small, and those of square-planar gold(III) up to 1.9 mm/s off, most of all where the measured one is near zero."}, "notes": ["Spin–orbit coupling is left out, which can move the gradients at and beside Au and Sb. In our tests it moved some heavy elements' by next to nothing, and Bi's in Bi₂Se₃ by over half.", "The line was fitted to shifts from −1.47 to +2.45 mm/s, so one outside that range may be further off."], "structure": {"cell": {"a": 4.492, "c": 10.004}, "sites": [["La", "2g", 0, 0.5, 0.2412], ["Au", "1a", 0, 0, 0], ["Sb", "1c", 0.5, 0.5, 0.5], ["Sb", "1d", 0, 0, 0.5], ["Sb", "2g", 0, 0.5, 0.8497]], "relaxed_in": "r²SCAN+rVV10", "starting_structure": "a calculated one from the Alexandria database"}, "values": {"sites": {"Au": {"isomer_shift_mm_per_s": null, "quadrupole_splitting_mm_per_s": 0.67, "Vzz_1e21_V_per_m2": 6.29, "asymmetry": 0, "Vzz_axis": "along c"}}}, "ground_state": {"method": "r²SCAN+rVV10", "program": "dft", "energy_above_hull_meV_per_atom": 22, "magnetic_order": "none"}, "notes_on_the_results": {"notes": ["The parameters are for atoms at rest. Velocities are for the γ ray of 77.3 keV. The splitting has the sign of eQVzz, for the ground level's tabulated quadrupole moment Q of +547 mb (Stone, IAEA, INDC(NDS)-0833, 2021).", "At Au the isomer shift comes out as +2.92 mm/s.", "By Löwdin's projections in the DFT code, Au's d orbitals hold 9.59 electrons, and dxy + dx²−y² − (dxz + dyz)/2 − dz² is +0.01, with z along the axis of Vzz. These counts move charge from anions to cations, so they compare only between sites with like neighbours, and to about 0.03 electron. A positive imbalance makes Vzz more positive, but uneven p orbitals, which aren't counted, often outweigh it.", "The isomer shift is against a source in Pt, from the density at the nucleus by a straight line that is fitted to the measured shifts of 12 sites. It misses those by nearly a fifth of their range, so the shift isn't given as a value."]}, "run_times": {"this_property": ["r²SCAN+rVV10 single point with electric field gradients (7 atoms, 1,960 k-points): 48 s on 4 vCPUs (Intel Xeon).", "r²SCAN+rVV10 single point with electric field gradients on a coarser k-mesh as a check (7 atoms, 968 k-points): 48 s on 4 vCPUs (Intel Xeon).", "r²SCAN+rVV10 single point (7 atoms, 432 k-points): 33 s on 4 vCPUs (AMD EPYC).", "Together these used 8.6 vCPU-minutes."]}}